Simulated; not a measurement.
{"formula": "BaPt2S3", "space_group": "P4_12_12", "property": "doping limits", "method": {"name": "r²SCAN supercells of the charged native defects, at one k-point, corrected for their size, and set against HSE06's band edges", "program": "VASP 6.6.1, with our DFT code for the band edges and the permittivity, and pydefect 0.10.1 for the correction", "known_error": "Where two crystals' limits differed by 0.75 eV or more, the one with the lower value had reached the higher measured carrier density in 26 of 26 p-type pairs, mostly against three oxides, and 36 of 47 n-type ones, and in wide gaps the limits can be too hopeful by 0.7 eV or more."}, "notes": ["The limits are from vacancies of Ba, Pt and S; interstitial Ba, Pt and S; the antisites S on Ba, S on Pt, Ba on S, Pt on S and Pt on Ba. Net charges are in brackets, with any spin. With its electrons paired, each is taken at its usual charges, or, if it has none, at growing charges of both signs, up to one that is too great for it, and beyond 4 only as far as its ions' full charges lead. Unpaired electrons are tried where one of those states has a level for them. A listed state needn't be the defect's stable one anywhere in the gap, and at a high charge may include carriers that the host traps beside it. The supercell has 48 atoms, and its images lie 9.6 Å apart. There, at one mean-value k-point, away from Γ, VASP relaxed 81 defect structures with PBEsol, and then, with r²SCAN, each defect's best at each charge that it held. A relaxation stops, often at its first step in the second functional, once it is predicted to gain under 4 meV more in the first or 8 meV in the second, and that gain is counted. One that runs out of steps may have up to 50 meV left. The size correction (after Kumagai and Oba) uses a static permittivity of 13.5 to 17.0 by axis.", "A limit is the Fermi level at which the first of these native defects costs nothing, and says nothing of whether a dopant dissolves or is shallow.", "The remaining notes are on the crystal's structure and ground state.", "The gap in r²SCAN is typically 20 to 30% too narrow, by our tests."], "caution": "Some of these results are doubtful; see the notes after them.", "structure": {"cell": {"a": 6.815, "c": 12.387}, "sites": [["Ba", "4a", 0.1768, 0.1768, 0], ["Pt", "8b", 0.0062, 0.25, 0.3749], ["S", "4a", 0.7444, 0.7444, 0], ["S", "8b", 0.165, 0.256, 0.7461]], "relaxed_in": "r²SCAN", "starting_structure": "a measured one from the Crystallography Open Database"}, "values": {"host_band_gap_eV": 2.07, "p_type_limit_above_valence_band_eV": -0.57, "n_type_limit_below_conduction_band_eV": 0.32, "growth_for_these_limits": "the best for each doping"}, "ground_state": {"method": "r²SCAN", "program": "our DFT code", "energy_above_hull_meV_per_atom": 0, "magnetic_order": "none"}, "notes_on_the_results": {"notes": ["Aligned by the mean electrostatic potential, HSE06's valence-band top lies 0.52 eV below r²SCAN's, and its conduction-band bottom 0.34 eV above r²SCAN's, whose gap is 1.21 eV with the supercell's settings. These values leave out spin–orbit coupling, which narrows the ground state's gap by 0.02 eV. The chemical potentials are bounded by the crystal's competing phases, calculated in our DFT code with r²SCAN at 0 K. Any lower form of its own formula is ignored.", "p-type limit: −0.57 eV, counted from the valence-band top into the gap, and so inside the band. Only with the Fermi level there would interstitial Pt (2+) cost nothing. This is in the growth that favours p-type doping most, with chemical potentials, counted from the elements at 0 K, of −4.58 eV for Ba, −0.82 eV for Pt and −0.27 eV for S, in equilibrium with solid BaS from the Materials Project and solid BaPt₂S₄ (structure by analogy). The limit depends on how stable solid BaPt₂S₄ really is, for which only a predicted structure was used.", "In that growth, with the Fermi level at the valence-band top, the formation energies, in the order in which the donors would pin it, are 1.14 eV for interstitial Pt (2+), 1.45 eV for interstitial Pt (+, spin 1/2), 3.70 eV for the S vacancy (2+, spin 1), 3.96 eV for Pt on S (2+), 4.16 eV for Ba on S (2+), 3.42 eV for the S vacancy (+, spin 1/2) and 4.33 eV for Pt on S (+, spin 1/2). Where a defect costs more at a greater charge, by these energies it never takes that charge with the Fermi level in the gap. For interstitial Ba (2+) and Ba on S (4+) there is only a rough estimate from PBEsol, by which each would pin the Fermi level later. Interstitial Pt (2+) has 3 S at 2.33 to 2.39 Å, and one S atom has moved 0.8 Å towards it.", "n-type limit: 0.32 eV, counted from the conduction-band bottom into the gap. With the Fermi level there, the Ba vacancy (2−) costs nothing. This is in the growth that favours n-type doping most, with chemical potentials, counted from the elements at 0 K, of −3.76 eV for Ba, 0.00 eV for Pt and −1.09 eV for S, in equilibrium with elemental Pt and solid BaS from the Materials Project.", "In that growth, with the Fermi level at the conduction-band bottom, the formation energies, in the order in which the acceptors would pin it, are −0.64 eV for the Ba vacancy (2−), −0.30 eV for the Pt vacancy (2−), 1.29 eV for S on Ba (4−), 1.82 eV for S on Ba (5−, spin 1/2), 0.82 eV for Pt on S (2−), 1.43 eV for Pt on S (3−, spin 1/2), 1.46 eV for S on Ba (3−, spin 1/2), 1.97 eV for Pt on S (4−), 1.23 eV for S on Ba (2−), 2.47 eV for interstitial S (3−, spin 1/2), 1.67 eV for the S vacancy (2−), 0.97 eV for the Pt vacancy (−, spin 1/2), 2.15 eV for interstitial S (2−), 1.16 eV for Pt on S (−, spin 1/2), 1.25 eV for the Ba vacancy (−, spin 1/2), 4.03 eV for Ba on S (2−), 2.30 eV for the S vacancy (−, spin 1/2), 2.31 eV for interstitial S (−, spin 1/2), 3.13 eV for S on Ba (−, spin 1/2) and 4.49 eV for Ba on S (−, spin 1/2). Where a defect costs more at a greater charge, by these energies it never takes that charge with the Fermi level in the gap. For Ba on S (4−) there is only a rough estimate from PBEsol, by which it would pin the Fermi level later. Around the Ba vacancy (2−), its 6 nearest S (at first 3.19 to 3.52 Å away) move by up to 0.2 Å outwards, and its 2 nearest Pt (at first 3.52 Å away) move by under 0.05 Å on average.", "Interstitial Pt (4+), interstitial Pt (3+), S on Ba (2+), S on Ba (+), S on Pt (2+), S on Pt (+), Pt on S (4+), Pt on S (3+), Pt on Ba (2+) and Pt on Ba (+) are left out, since each doesn't hold that charge here, and takes electrons from the valence band or from distant atoms. S on Pt (2−) and S on Pt (−) are left out, since each doesn't hold that charge here, and gives electrons to the conduction band or to distant atoms. Whether a defect holds a charge was tested only in PBEsol or r²SCAN, so a state that is left out might be held with the Fermi level between r²SCAN's band edge and HSE06's. Both limits lie beyond r²SCAN's own band edges, so such a state could pin the Fermi level sooner. A hole or an electron in a wide orbital that is made of a band's own states is taken to move with that band's edge from r²SCAN to HSE06. The formation energies above include that change, which is 1.05 eV for the S vacancy (2+, spin 1), 0.52 eV for the S vacancy (+, spin 1/2), 0.34 eV for the S vacancy (−, spin 1/2), 0.52 eV for the Ba vacancy (−, spin 1/2), 0.34 eV for interstitial S (3−, spin 1/2), 0.52 eV for S on Ba (−, spin 1/2), 0.34 eV for S on Ba (5−, spin 1/2), 0.68 eV for Pt on S (4−) and 0.34 eV for Pt on S (3−, spin 1/2).", "Another form of this crystal is 4 meV per atom lower, so this one may be unstable to a distortion that this supercell can't hold."]}, "run_times": {"this_property": ["Our DFT code, r²SCAN single point (24 atoms, 16 k-points): 16 s on 4 vCPUs (AMD EPYC).", "Our DFT code, HSE06 single point with band energies (24 atoms, 32 k-points, bands at 3 k-points): 3.0 min on 32 vCPUs (AMD EPYC).", "Our DFT code, r²SCAN single point with band energies (24 atoms, 75 k-points, bands at 4 k-points): 16 s on 16 vCPUs (AMD EPYC).", "Our DFT code, r²SCAN DFPT Γ-point phonons, permittivity and Born charges with their ground state (24 atoms, 36 k-points, further k-points of its own for the field's response): 3.7 min on 16 vCPUs (AMD EPYC).", "pydefect, finite-size charge corrections, 110 runs: 2 to 4 s each on 4 vCPUs, summing to 5.6 min.", "Its runs, timed or not, include those on the perfect crystal, and any on an element, but not those behind its hull of competing phases."]}}